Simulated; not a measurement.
{"formula": "Ca2Ni4Sb3As", "space_group": "P-4m2", "property": "optical response and colour of a metal", "method": {"name": "r²SCAN", "program": "dft", "known_error": "In our tests on 21 metals, its reflectance near 633 nm missed the measured one by 4 percentage points in the median, but by 19 to 28 in copper, TiN and AuAl₂, and in an earlier test by 38 in VN."}, "notes": ["The spectrum is that of independent particles, without local fields or spin–orbit coupling. The free electrons' damping isn't calculated, but taken as 0.1 eV. The transitions between bands are smeared by 0.1 eV, and their lifetimes, which would smooth peaks and dips, are left out.", "A reflectance is a flat surface's at normal incidence, and the colour is that of its mirror reflection in daylight. They and ε are means over polarisations. The film is free-standing and has that mean ε, and the sunlight is AM1.5G. The sphere is far smaller than the wavelength, and a value for a range is a mean over photon energy. The dip is the lowest clear local minimum from 390 to 750 nm, and its place is only rough.", "The lowest plasmon is taken as the first energy at which ε₁ rises through zero with an ε₂ under 2, or under 5 if that zero is sharp. The strongest peak of energy loss can lie far higher. Over 8 eV ε₁ often grazes zero, so the plasmon can be many eV wide, and another zero could have counted. Its energy hasn't been tested against measurement."], "structure": {"cell": {"a": 4.342, "c": 10.015}, "sites": [["Ca", "2g", 0, 0.5, 0.2494], ["Ni", "1a", 0, 0, 0], ["Ni", "1b", 0.5, 0.5, 0], ["Ni", "2g", 0, 0.5, 0.6181], ["Sb", "1c", 0.5, 0.5, 0.5], ["Sb", "2g", 0, 0.5, 0.868], ["As", "1d", 0, 0, 0.5]], "relaxed_in": "r²SCAN", "starting_structure": "a calculated one from the Alexandria database"}, "values": {"unscreened_plasma_energy_of_free_electrons_eV": 3.89, "least_unscreened_plasma_energy_over_polarisations_eV": 2.93, "polarisation_of_plasmon_and_onset": "across c", "lowest_plasmon_eV": 15.55, "interband_onset_eV": null, "reflectance_percent": {"450 nm": 34, "550 nm": 40, "633 nm": 49, "650 nm": 52}, "permittivity_at_633_nm": {"ε1": -3.2, "ε2": 8.6}, "dip_in_reflectance": {"wavelength_nm": 420, "reflectance_percent": 33}, "interband_ε2": {"0.5 eV": 79, "0.75 eV": 44, "1 eV": 30, "1.25 eV": 19, "1.5 eV": 13, "2 eV": 8.3, "3 eV": 7.9, "5 eV": 7.4}, "plasmonic_quality_−ε1/ε2_at_633_nm": 0.37, "colour_CIELAB": {"L*": 70, "a*": 6, "b*": 8, "C*": 10}, "sunlight_absorbed_by_an_opaque_piece_percent": 42, "daylight_through_a_10_nm_film_percent": 47, "width_of_hyperbolic_range_eV": 0.0, "absorption_of_a_small_sphere_in_water_um2_per_um3": {"400 to 700 nm": 24, "700 to 1350 nm": 7.4}, "mean_interband_ε2_from_800_to_2500_nm": 33}, "ground_state": {"method": "r²SCAN", "program": "dft", "energy_above_hull_meV_per_atom": 35, "magnetic_order": "none"}, "notes_on_the_results": {"notes": ["The free electrons' plasma energy is 3.89 eV (4.3 across c and 2.9 along c). The plasmon is given for light polarised across c, where the crystal conducts best. That polarisation's ε₁ first rises through zero at 2.29 eV, but with an ε₂ of 8.5 that is too damped to count as a plasmon. The lowest zero that is sharp, or has little loss, is the plasmon at 15.55 eV.", "Up to 8 eV, the mean ε₂ of the transitions between bands has local peaks of 11 at 3.9 eV and 9.3 at 6.2 eV. For light polarised across c, the ε₂ of the transitions between bands is already over 1 at 0.3 eV, the lowest energy that is looked at, so no onset is given. A clear window, in which it stays under 1 just above the plasmon, is looked for only where the plasmon lies under 5 eV.", "At 633 nm, depending on the polarisation, it reflects 51% across c and 45% along c, a contrast of 6 points.", "Between 0.5 and 5 eV, a small sphere of it in water absorbs with its most prominent peak at 2.25 eV, where its cross-section for each volume is 27 μm² per μm³ and ε is −0.76 + 6.4i for the polarisation that absorbs most. By 5 eV that cross-section has risen further, to 62. The sphere's plasmon needs ε₁ near −3.5 and a small ε₂.", "From 5.08 eV to 5.50 eV, ε₁ is negative for one polarisation and positive for another, and that is the widest of several such stretches. But to count as hyperbolic it has to be larger in size than ε₂ in both, and no such range is 0.05 eV wide. Within that stretch it comes nearest at 5.30 eV, where ε is −0.79 + 6.7i across c and 0.67 + 5.4i along c."]}, "run_times": {"this_property": ["r²SCAN single point with independent-particle optics (10 atoms, 294 k-points, 147-point k-mesh for the optics, 164 bands, k·p interpolation between the k-points): 2.7 min on 4 vCPUs (AMD EPYC)."]}}